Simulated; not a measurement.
{"formula": "SeO2", "space_group": "Pmc2_1", "property": "electric field gradients and quadrupole couplings", "method": {"name": "r²SCAN+rVV10", "program": "dft", "known_error": "In our tests on 74 crystals, 83 quadrupole couplings of various elements lay typically 10% from the measured ones, and within 25% four times in five, though small ones can be far off."}, "notes": ["The gradients are for atoms at rest. Vzz is the tensor's principal value of largest size. A coupling is the size of eQVzz/h, for the isotope's tabulated quadrupole moment Q (Stone, IAEA, INDC(NDS)-0833, 2021). A site's number counts its element's sites in the structure's order.", "The remaining notes are on the crystal's structure and ground state.", "A crystal with this formula and space group has been made, but this one began from another, predicted structure, and needn't have the same arrangement of atoms.", "The gap in r²SCAN+rVV10 is typically 20 to 30% too narrow, by our tests."], "caution": "Some of these results are doubtful; see the notes after them.", "structure": {"cell": {"a": 5.081, "b": 4.496, "c": 14.603}, "sites": [["Se", "2a", 0, -0.0423, 0], ["Se", "2a", 0, 0.5254, 0.2521], ["Se", "2b", 0.5, 0.0875, 0.8103], ["Se", "2b", 0.5, 0.335, 0.0629], ["O", "2a", 0, 0.1737, 0.2781], ["O", "2a", 0, 0.3976, 0.52], ["O", "2b", 0.5, -0.0574, 0.9124], ["O", "2b", 0.5, 0.5252, 0.6658], ["O", "4c", 0.249, 0.0593, 0.0831], ["O", "4c", 0.2502, 0.6367, 0.3327]], "relaxed_in": "r²SCAN+rVV10", "starting_structure": "a calculated one from the Alexandria database"}, "values": {"sites": {"Se1": {"Vzz_1e21_V_per_m2": -40.5, "asymmetry": 0.23}, "Se2": {"Vzz_1e21_V_per_m2": -40.5, "asymmetry": 0.25}, "Se3": {"Vzz_1e21_V_per_m2": -40.8, "asymmetry": 0.23}, "Se4": {"Vzz_1e21_V_per_m2": -40.1, "asymmetry": 0.24}, "O1": {"Vzz_1e21_V_per_m2": 14.0, "asymmetry": 0.28, "Vzz_axis": "towards a neighbouring Se", "isotope": "17O", "quadrupole_coupling_size_MHz": 8.69, "highest_NQR_line_MHz": 2.57}, "O2": {"Vzz_1e21_V_per_m2": 13.7, "asymmetry": 0.29, "Vzz_axis": "towards a neighbouring Se", "isotope": "17O", "quadrupole_coupling_size_MHz": 8.5, "highest_NQR_line_MHz": 2.51}, "O3": {"Vzz_1e21_V_per_m2": 13.9, "asymmetry": 0.23, "Vzz_axis": "towards a neighbouring Se", "isotope": "17O", "quadrupole_coupling_size_MHz": 8.61, "highest_NQR_line_MHz": 2.56}, "O4": {"Vzz_1e21_V_per_m2": 13.9, "asymmetry": 0.3, "Vzz_axis": "towards a neighbouring Se", "isotope": "17O", "quadrupole_coupling_size_MHz": 8.57, "highest_NQR_line_MHz": 2.53}, "O5": {"Vzz_1e21_V_per_m2": 14.7, "asymmetry": 0.94, "Vzz_axis": "at 27° to its shortest bond (to Se)", "isotope": "17O", "quadrupole_coupling_size_MHz": 9.13, "highest_NQR_line_MHz": 2.44}, "O6": {"Vzz_1e21_V_per_m2": 14.9, "asymmetry": 0.93, "Vzz_axis": "at 27° to its shortest bond (to Se)", "isotope": "17O", "quadrupole_coupling_size_MHz": 9.2, "highest_NQR_line_MHz": 2.46}}}, "ground_state": {"method": "r²SCAN+rVV10", "program": "dft", "energy_above_hull_meV_per_atom": 0, "magnetic_order": "none"}, "notes_on_the_results": {"notes": ["By Löwdin's projections, O1's p orbital along the axis of Vzz holds 1.40 electrons, and the two across it 1.76 each on average; O5's p orbital along the axis of Vzz holds 1.34 electrons, and the two across it 1.76 each on average; O6's p orbital along the axis of Vzz holds 1.34 electrons, and the two across it 1.76 each on average. These counts move charge from anions to cations, so they compare only between sites with like neighbours, and to about 0.03 electron. In our tests such counts followed large changes of a gradient, but not always those of about 10%.", "Where the asymmetry is near 1, Vzz's sign and axis say little.", "The remaining notes are on the crystal's structure and ground state.", "The crystal's relaxation moved far from the starting structure."]}, "run_times": {"this_property": ["r²SCAN+rVV10 single point with electric field gradients (24 atoms, 120 k-points): 21 s on 16 vCPUs (AMD EPYC).", "r²SCAN+rVV10 single point (24 atoms, 120 k-points): 23 s on 16 vCPUs (AMD EPYC).", "Together these used 12 vCPU-minutes."]}}